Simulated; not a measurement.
{"formula": "Y2Ir2Si", "space_group": "C2/c", "property": "plasma frequency and Fermi velocity", "method": {"name": "r²SCAN", "program": "The DFT code and BoltzTraP2 26.3.1", "known_error": "In our tests on 28 metals, its plasma frequencies missed the measured ones by 13% in the median and were mostly too high, most of all in the magnets Fe and FeSn, at 1.7 and 2.6 times the measured."}, "notes": ["BoltzTraP2 interpolated the bands from 774 irreducible k-points. The sums over the Fermi surface are at 300 K, without spin–orbit coupling. The plasma frequency is Drude's, unscreened. All electrons are taken to have one mean free path λ, which isn't calculated. Correlations that make electrons heavier are left out."], "values": {"plasma_frequency_eV": 2.76, "rms_fermi_velocity_1e5_m_per_s": 2.86, "resistivity_times_mean_free_path_1e-16_ohm_m2": 20.6, "lowest_plasma_frequency_eV": 2.2, "highest_plasma_frequency_eV": 3.51, "resistivity_times_mean_free_path_along_best_axis_1e-16_ohm_m2": 14.0, "resistivity_times_mean_free_path_along_worst_axis_1e-16_ohm_m2": 28.5}, "structure": {"cell": {"a": 9.753, "b": 5.489, "c": 7.534, "beta": 102.06}, "sites": [["Y", "8f", 0.1496, 0.1364, 0.1494], ["Ir", "8f", 0.1286, 0.3647, 0.5049], ["Si", "4e", 0, 0.6097, 0.25]], "relaxed_in": "r²SCAN", "starting_structure": "a calculated one from the Alexandria database"}, "ground_state": {"method": "r²SCAN", "program": "dft", "energy_above_hull_meV_per_atom": 23, "magnetic_order": "none"}, "notes_on_the_results": {"notes": ["The plasma frequency is 3.51 eV at 11° from c, 2.37 along b and 2.20 at 11° from the normal to the bc plane, with a root mean square of 2.76. On their own k-mesh, these sums have 0.70 states per eV and atom at the Fermi level.", "The resistivity times λ is 14.0 × 10⁻¹⁶ Ω m² at 10° from c, 25.7 along b and 28.5 at 10° from the normal to the bc plane, with a harmonic mean of 20.6."]}, "run_times": {"this_property": ["r²SCAN single point with band energies, 5 runs (10 atoms, 240 k-points): from 10 s (bands at 113 k-points) to 25 s (bands at 320 k-points) on 16 vCPUs (AMD EPYC), summing to 88 s.", "BoltzTraP2, band interpolation and Boltzmann transport, 3 runs (10 atoms, 5 bands): from 3 s (113 irreducible k-points) to 4 s (774 irreducible k-points) on 4 vCPUs (Intel Xeon), summing to 10 s.", "Together these used 24 vCPU-minutes."]}}